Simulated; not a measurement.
{"property": "core-level binding energies and their shifts (XPS)", "surface": "hydroxylated α-Al₂O₃(0001), with 15.3 bridging OH per nm²", "species": "GaCl3 (gallium trichloride), adsorbed whole. Its Ga is bonded to 1 O of the surface. It accepts 5 hydrogen bonds.", "structure_from": "r²SCAN+rVV10 in our DFT code relaxed it, after a search with a learned potential. It's a structure in which the adsorbate stays whole, but not the lowest. In that functional it lies at -2.14 eV from the clean slab and the free adsorbate.", "series": ["Core levels after adsorption of compounds of Ga on hydroxylated α-Al₂O₃(0001), with 15.3 bridging OH per nm², changing the ligands", "Core levels after adsorption of the compounds MCl3 on hydroxylated α-Al₂O₃(0001), with 15.3 bridging OH per nm², changing the central atom M", "Core levels after adsorption of GaCl3 on hydroxylated crystalline oxides, changing the oxide", "Core levels after adsorption of GaCl3 on the metals, nitrides and oxides that meet in selective deposition, changing the surface", "Core levels after adsorption of GaCl3 on α-Al₂O₃(0001), changing how the surface is ended"], "slab": "The slab was cut from the bulk crystal, with 4 Al–O₃–Al layers, of which the lowest is held. Each outer Al was replaced by three H. Its back is bare and relaxed. Here its cell has 49 Al, 84 O, 21 H, Ga and 3 Cl in all, on 1.37 nm², which makes 0.73 of the added species per nm².", "definition": "A binding energy is the energy that takes one electron out of that atom's core shell, with the other electrons relaxed and the nuclei held, as in the main line of an X-ray photoelectron spectrum (XPS). It counts from the clean face's vacuum level, with the substrate's own lines held where they are on the clean face, as spectra are aligned in practice. A measured spectrum counts from the sample's Fermi level, and so lies several eV lower, so it's the distances between the lines here, the substrate's included, that compare with one. A shift is this line less the other, so that a positive one is a higher binding energy. Its initial-state part is the change in the depth of the shell's Kohn–Sham level without a hole, and its final-state part is the rest, which is negative where the hole is better screened. Satellites, multiplets and vibrations are left out.", "method": "Plane-wave PAW DFT in VASP 6.6.1, in r²SCAN, HSE06 and PBEsol, all on that one structure, with a cutoff of 450 eV, real-space projectors, Gaussian smearing of 0.05 eV, the Γ point, and the Coulomb kernel cut off across the vacuum. The PAW files are Al_GW, O, H, Ga_d and Cl_GW. Each energy is the difference of two self-consistent total energies, with and without the hole (ΔSCF). The hole is spherical and has no spin, and the rest of the core is frozen. The runs have no spin. The electron leaves the slab. Our own classical correction turns the thin slab, with a hole in every cell, into a thick solid with one hole. It treats the hole as a charge in a layered dielectric (after Komsa and Pasquarello, Phys. Rev. Lett. 110, 095505, 2013), whose permittivity is the slab's own answer to a field in r²SCAN. With a hole the bands' fillings are held, with few or no empty bands, so VASP's warnings of too few bands and of their order are expected. The energy is minimised until a step gains under 3 meV, or for at most 16 steps (twice, if those still gain over 30), in PBEsol from the ground state's orbitals, and then in each other functional from the last one's. That aims at the state which grows out of the ground state, though where the hole pulls an empty level down, electrons can drift into it. Charges are Bader's, from critic2, and count the hole's own. They're only a rough guide to a shift, since a hole makes its atom's basin swell, and the border between two atoms of one element moves easily. So a species' gain of Bader electrons overstates what the hole draws from the slab, most of all where its atom is bonded to the surface. A bond here is a distance within about 0.4 Å of the sum of two covalent radii.", "scale": "The calculation gives only differences, so each functional is made to match one measured line of each element, which no shift depends on: Ga 2p3/2 at 1116.4 eV from the Fermi level in gallium (as given by the X-Ray Data Booklet), with HSE06 made to match r²SCAN on GaMe3 gas instead; Cl 2p3/2 at 207.39 eV in HCl gas (as given by Beach, 1985); O 1s at 539.9 eV in H2O gas (as given by Ozaki et al., 2016); Al 2p3/2 at 72.7 eV from the Fermi level in aluminium (as given by Preobrajenski et al., 2021), with HSE06 made to match r²SCAN on AlCl3 gas instead. ", "known_errors": "Our lab check was on OH, water and small molecules on oxides, half of them on TiO₂. r²SCAN missed 14 measured shifts between two lines of one element in one sample by 0.30 eV on average, or 11% of their mean size (HSE06 by 0.31 eV and PBEsol by 0.29 eV), and by 1.1 at most, and had the right sign in 14 of the 14 of 0.2 eV or more. It missed 4 distances between lines of unlike elements by 0.34 eV on average, or 0.16% (HSE06 by 0.26 eV and PBEsol by 0.53 eV), and by 0.5 at most. That met our own marks. It had no case like this one, with such a species on this sort of substrate, so these values' errors may be larger. The scale of Ga and Al is set in a metallic crystal, and carries over to other materials less well. On such scales r²SCAN's binding energies of gases were off from measurements by -0.1 to +0.1 eV for Sn, -1.2 to -0.3 eV for Ti, -1.1 to -0.3 eV for Cr, +0.3 to +0.4 eV for Fe and +0.2 to +0.9 eV for Co (at most 0.3%), and no other element was tested. A distance between such a line and another element's has that error too, and shifts between like compounds should be surer. On the molecules by which we chose the PAW files, r²SCAN's shifts differed on average from those of all-electron PySCF, whose whole core relaxes, by 0.04 eV for Ga (2%; 4 molecules; 0.29 eV in the final-state part alone), 0.09 eV for Cl (3%; 7 molecules; 0.03 eV in the final-state part alone), 0.03 eV for O (2%; 8 molecules; 0.05 eV in the final-state part alone) and 0.15 eV for Al (6%; 6 molecules; 0.09 eV in the final-state part alone). In tests on a few insulators and semiconductors, a line moved by 0.03 eV on average and 0.16 at most with the holes twice as far apart, at the same coverage (21 holes, in PBEsol); by 0.03 eV on average and 0.10 at most with a thicker slab (9 holes, in PBEsol); by 0.01 eV on average and 0.08 at most with a finer k-mesh (15 holes, in PBEsol); by 0.03 eV on average and 0.13 at most with a cutoff of 600 eV and exact projectors (9 holes, in r²SCAN). Between our thin slabs of one compound, the distance of the substrate's own lines from each other varies by up to about 0.4 eV (0.7 in SrTiO₃). No shift of a surface species from a free molecule was checked against measurements, and such a one also has the error of the face's vacuum level. The lines are for this coverage, and include the field of the species in the other cells. In three PBEsol tests outside metals, a quarter of the coverage moved a line by 0.14 to 0.37 eV, or 14 to 27% of the species' change to the vacuum level. A line also depends on its structure: bonds 0.02 Å shorter moved one molecule's Hf 4f by 0.22 eV.", "substrate": {"about": "Its own lines are of a hole on one atom near the clean slab's middle, which is only 4 Å under its outermost atoms, moved by their initial-state shifts to the mean of that element's atoms there.", "binding_energy_eV": {"Al 2p3/2": {"r²SCAN": 77.52, "HSE06": 77.42, "PBEsol": 77.28}, "O 1s": {"r²SCAN": 534.24, "HSE06": 534.16, "PBEsol": 534.34}}, "standard_deviation_of_those_atoms'_levels_in_r²SCAN_eV": {"Al": 0.13, "O": 0.04}, "electronic_permittivity_in_the_slab's_middle_in_r²SCAN": 3.1, "change_of_the_vacuum_level_from_the_clean_face's_in_r²SCAN_eV": 1.14}, "lines": [{"line": "Ga 2p3/2", "atom": "Ga1", "which_is": "Ga in GaCl3, bonded to 3 Cl, and to O of the surface", "atoms_like_it_with_itself": 1, "bond_lengths_ang": {"Cl": [2.17, 2.17, 2.19], "surface O": [1.91]}, "height_over_the_clean_face's_outermost_heavy_atom_ang": 2.1, "binding_energy_eV": {"r²SCAN": 1123.21, "HSE06": 1123.27, "PBEsol": 1122.98}, "in_r²SCAN": {"bader_charge_without_and_with_the_hole_e": [1.68, 1.99], "species'_gain_of_bader_electrons_with_the_hole": 0.19, "correction_for_the_hole's_images_already_included_eV": 2.5}}, {"line": "Cl 2p3/2", "atom": "Cl2", "which_is": "Cl in GaCl3, bonded to Ga", "atoms_like_it_with_itself": 3, "bond_lengths_ang": {"Ga": [2.17]}, "hydrogen_bonds": ["accepted from O, 2.38 Å from the H", "accepted from O, 2.53 Å from the H"], "height_over_the_clean_face's_outermost_heavy_atom_ang": 2.8, "binding_energy_eV": {"r²SCAN": 203.74, "HSE06": 203.71, "PBEsol": 203.76}, "in_r²SCAN": {"bader_charge_without_and_with_the_hole_e": [-0.6, 0.11], "species'_gain_of_bader_electrons_with_the_hole": 0.14, "range_of_the_like_atoms'_initial-state_shifts_from_this_one_eV": [-0.15, 0.14], "correction_for_the_hole's_images_already_included_eV": 2.55}}, {"line": "O 1s", "atom": "O3", "which_is": "surface O bonded to H and 2 Al, and to Ga of the species", "atoms_like_it_with_itself": 1, "bond_lengths_ang": {"H": [0.99], "Al": [1.93, 2.26], "species Ga": [1.91]}, "hydrogen_bonds": ["donated to O, 1.95 Å from the H", "donated to O, 2.06 Å from the H"], "height_over_the_clean_face's_outermost_heavy_atom_ang": 0.2, "binding_energy_eV": {"r²SCAN": 536.7, "HSE06": 536.64, "PBEsol": 536.65}, "shifts": [{"from": "the substrate's own line", "eV": {"r²SCAN": 2.46, "HSE06": 2.48, "PBEsol": 2.31}, "initial-state_part_in_r²SCAN_eV": 2.27, "final-state_part_in_r²SCAN_eV": 0.19}], "in_r²SCAN": {"bader_charge_without_and_with_the_hole_e": [-1.43, null], "correction_for_the_hole's_images_already_included_eV": 2.3}}], "agreement_of_the_functionals": {"shifts_whose_sign_they_agree_on": 1, "shifts_whose_sign_they_disagree_on": 0, "their_mean_span": "0.17 eV, or 7% of the shifts' mean size"}, "clean_face's_top_atoms'_binding_energies_in_r²SCAN_eV": ["O bonded to H and 2 Al, 0.0 Å deep: 535.89", "O bonded to 4 Al, 2.2 Å deep: 534.48"], "structure": {"about": "In Å, with z along the outward normal. The atoms with lines are numbered, and the rest of the species and the slab's nearest atoms follow.", "cell_ang": [[12.576, 0.0, 0.0], [-6.288, 10.891, 0.0], [0.0, 0.0, 20.0]], "atoms": ["Ga1 0.00 0.00 0.00", "Cl2 0.48 -1.99 0.73", "O3 0.03 0.05 -1.91", "Cl -1.97 0.63 0.71", "Cl 1.48 1.42 0.72", "H 0.78 0.67 -2.11", "Al 0.29 -1.51 -3.02", "H -2.62 -0.07 -1.27", "Al -1.58 0.62 -3.39", "H -1.78 1.94 -1.23", "H -0.51 -2.83 -1.26", "H 1.13 2.80 -1.26", "H 2.03 -1.95 -1.26", "O -1.74 2.06 -2.19", "O 1.84 -1.96 -2.20", "H 2.99 0.32 -1.26", "O -2.67 -0.35 -2.18", "O 1.39 -0.51 -4.23", "O 2.72 0.52 -2.15", "O -1.09 -0.98 -4.22", "O -0.85 -2.58 -2.12", "O 0.93 2.72 -2.19", "O -0.34 1.72 -4.25", "Al -0.61 3.21 -3.00", "Al 3.01 -0.97 -3.33", "Al 1.18 1.12 -5.12"]}, "run_times": ["the ground state of a slab in VASP, in PBEsol and then r²SCAN and then HSE06, with its answer to a field (158 atoms): 1,378 s on 16 vCPUs (AMD EPYC).", "a core hole of a slab in VASP, in PBEsol and then r²SCAN and then HSE06, 3 runs (158 atoms): 865 to 1,145 s each on 16 vCPUs (AMD EPYC, Intel Xeon)."]}